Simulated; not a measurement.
{"formula": "Na2PtS2", "space_group": "Cmc2_1", "property": "band gap under pressure", "method": {"name": "r²SCAN, from cells of slightly less and more volume with the shape and atoms relaxed, at 0 K", "program": "dft", "known_error": "In our tests of r²SCAN on nine mostly stiff crystals without moments, the gap's dE/d ln V was on average 1.0 eV from the measured one and its dE/dP 7 meV per GPa, though a soft crystal's error per GPa can be many times that."}, "notes": ["The slopes leave out spin–orbit coupling, which can change them.", "The remaining notes are on the crystal's structure and ground state.", "The gap in r²SCAN is typically 20 to 30% too narrow, by our tests."], "caution": "Some of these results are doubtful; see the notes after them.", "structure": {"cell": {"a": 3.56, "b": 10.368, "c": 10.844}, "sites": [["Na", "4a", 0, 0.0676, 0], ["Na", "4a", 0, 0.3282, 0.2156], ["Pt", "4a", 0, 0.3647, 0.8772], ["S", "4a", 0, 0.0506, 0.2593], ["S", "4a", 0, 0.2198, 0.4955]], "relaxed_in": "r²SCAN", "starting_structure": "a calculated one from the Materials Project"}, "values": {"gap_slope_with_pressure_meV_per_GPa": 15.6, "gap_slope_with_log_volume_eV": -0.66, "least_direct_gap_slope_with_log_volume_eV": -0.64, "hydrostatic_bulk_modulus_GPa": 42.1}, "ground_state": {"method": "r²SCAN", "program": "dft", "energy_above_hull_meV_per_atom": 0, "band_gap_eV": 1.42, "band_gap_with_spin_orbit_eV": 1.41, "magnetic_order": "none"}, "notes_on_the_results": {"notes": ["With 2% less and more volume (steps of 0.02 in ln V), and the shape and atoms relaxed, the pressure changes by +0.88 and −0.80 GPa, which is a bulk modulus of 42.1 GPa. Each 1% of volume changes a by 0.12%, b by 0.40% and c by 0.48%.", "The r²SCAN gap changes by +14 meV when squeezed and by −13 meV when stretched, so dE/d ln V is −0.66 eV and dE/dP is 15.6 meV per GPa.", "The least direct gap changes by +13 meV when squeezed and by −12 meV when stretched, so its dE/d ln V is −0.64 eV and its dE/dP is 15.2 meV per GPa.", "A slope of under 1 eV in the volume is within the method's error, so even its sign is unsure."]}, "run_times": {"this_property": ["r²SCAN relaxation in a fixed cell, 6 runs (10 atoms, 192 k-points): from 8 s (1 step) to 17 s (4 steps) on 16 vCPUs (AMD EPYC), summing to 81 s.", "r²SCAN single point with band energies, 3 runs (10 atoms, 81 k-points, bands at 31 k-points): 17 to 18 s each on 4 vCPUs (AMD EPYC), summing to 52 s.", "Together these used 25 vCPU-minutes."]}}